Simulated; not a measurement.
{"formula": "Li2P3", "space_group": "C2/m", "property": "refractive index and optical absorption", "method": {"name": "r²SCAN by independent particles, moved to HSE06's gap, without excitons, local fields, phonons or spin–orbit coupling", "program": "dft", "known_error": "In our tests on 54 crystals with direct gaps over 1.2 eV, it missed the refractive index measured below the gap by 3% on average, while Abbe numbers were about a quarter too high, and absorption near the edge was often only half the measured."}, "notes": ["The onsets share the error of HSE06's gap. In our tests on 150 semiconductors to which it gave 1 to 4 eV, HSE06 missed the measured gap by 0.3 eV on average, and was up to about 1 eV too narrow in ionic ones.", "Coordinates of k are in the reciprocal axes of the conventional cell."], "caution": "Some of these results are doubtful; see the notes after them.", "structure": {"cell": {"a": 5.937, "b": 14.093, "c": 4.523, "beta": 113.98}, "sites": [["Li", "4g", 0, 0.0922, 0], ["Li", "4h", 0, 0.2579, 0.5], ["P", "4i", 0.315, 0, 0.5091], ["P", "8j", 0.1761, 0.3712, 0.2125]], "relaxed_in": "r²SCAN", "starting_structure": "a guess, made by putting other elements into another crystal's structure, and relaxing or resizing it with learned potentials"}, "values": {"refractive_index_at_long_wavelengths": 2.86, "electronic_permittivity": 8.17, "refractive_index_at_589_nm": 3.24, "refractive_index_at_589_nm_by_polarisation": {"at 20° from a": 2.98, "along b": 3.22, "at 44° from c": 3.5}, "birefringence_at_long_wavelengths": 0.333, "birefringence_at_589_nm": 0.516, "abbe_number": null, "onset_of_direct_absorption_at_1_per_μm_eV": 1.6, "onset_above_band_gap_eV": 0.14, "onset_of_direct_absorption_at_10_per_μm_eV": 2.65, "direct_absorption_at_589_nm_per_μm": 2.4, "efficiency_of_an_ideal_solar_cell_0.5_μm_thick_by_direct_absorption_percent": 26.6}, "ground_state": {"method": "r²SCAN", "program": "dft", "energy_above_hull_meV_per_atom": 8, "magnetic_order": "none"}, "notes_on_the_results": {"notes": ["Every transition is moved up by 0.39 eV, which makes the least direct gap 1.52 eV, as in HSE06. The band gap in HSE06 is 1.46 eV, and without phonons nothing is absorbed between the two.", "The transition across r²SCAN's least direct gap, at a point near k = (0.12, 0, −0.4), is weak: its Kane energy 2|p|²/m is 0.36 eV, as a mean over polarisations. The first transition at that point whose mean Kane energy is 1 eV or more lies 2.16 eV higher.", "Some polarisation reaches 1 per μm at 1.53 eV, and at 2.23 eV all of them do, a spread of 0.70 eV. The first polarisation lies at 56° from c and the last at 30° from a, 88° apart.", "Up to 9 eV, the mean ε₂, smoothed by 0.1 eV, has a peak of 12 at 4.6 eV.", "Light of 589 nm lies above the direct gap, so the index there is the real part of a complex one, which we haven't tested and which can change fast with the wavelength. The mean index rises by 0.2322 from 656 to 486 nm, for an Abbe number of 9.7, which doesn't count, since the crystal absorbs at or near those wavelengths.", "Sunlight (AM1.5G) offers 30.3 mA/cm² above the band gap of 1.46 eV, of which a film 500 nm thick on a mirror, with no reflection at its front, absorbs 24.9 by direct transitions. With only the radiative loss of a perfect absorber with that gap, a film's efficiency would be 26.6%.", "The remaining notes are on the crystal's structure and ground state.", "At its size, the gap in r²SCAN is typically 20 to 40% too narrow, by our tests, and can be under half the real one."]}, "run_times": {"this_property": ["HSE06 single point with band energies (10 atoms, 90 k-points, bands at 7 k-points): 12 s on 16 vCPUs (AMD EPYC).", "r²SCAN single point with independent-particle optics (10 atoms, 90 k-points, 57 bands, k·p interpolation between the k-points): 22 s on 4 vCPUs (Intel Xeon).", "r²SCAN single point with independent-particle optics (10 atoms, 90 k-points, 1 k-point for the optics, 15 empty bands): 7 s on 4 vCPUs (Intel Xeon).", "Together these used 5.1 vCPU-minutes."]}}